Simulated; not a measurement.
{"formula": "Zr5MnBi3", "space_group": "P-62m", "property": "electric field gradients and quadrupole couplings", "method": {"name": "r²SCAN", "program": "dft", "known_error": "In our tests on 74 crystals, none a known magnet or with a U, 83 quadrupole couplings lay typically 10% from the measured ones, but small ones can be far off, and in four salts with nearly degenerate d orbitals Fe's Mössbauer splittings were mostly 1.6 to 3 times too large."}, "notes": ["The gradients are for atoms at rest. Vzz is the tensor's principal value of largest size. A coupling is the size of eQVzz/h, for the isotope's tabulated quadrupole moment Q (Stone, IAEA, INDC(NDS)-0833, 2021, and for Bi arXiv:2503.19488). A site's number counts its element's sites in the structure's order. The gradients are calculated with harder PAW data than usual, which can change the gradients at elements other than Bi by about a tenth.", "Spin–orbit coupling is left out, which can move the gradients at and beside Bi. In our tests it moved some heavy elements' by next to nothing, and Bi's in Bi₂Se₃ by over half.", "The gradients are those of the magnetic state, whose order, uneven filling of the orbitals or slight distortion can give a site a gradient or an asymmetry that the structure's symmetry forbids. Where it makes a site's atoms differ, the largest is given. An NQR line leaves out the hyperfine field of that order, which would split it.", "The remaining notes are on the crystal's structure and ground state.", "r²SCAN can give a metal moments that are too large, or that the real one lacks, and can choose the wrong order."], "caution": "Some of these results are doubtful; see the notes after them.", "values": {"sites": {"Zr1": {"Vzz_1e21_V_per_m2": 2.79, "asymmetry": 0.8, "isotope": "91Zr", "quadrupole_coupling_size_MHz": 11.9, "highest_NQR_line_MHz": 3.24}, "Zr2": {"Vzz_1e21_V_per_m2": -3.01, "asymmetry": 0.72, "isotope": "91Zr", "quadrupole_coupling_size_MHz": 12.8, "highest_NQR_line_MHz": 3.55}, "Zr3": {"Vzz_1e21_V_per_m2": -2.17, "asymmetry": 0.0, "isotope": "91Zr", "quadrupole_coupling_size_MHz": 9.25, "highest_NQR_line_MHz": 2.77}, "Mn": {"Vzz_1e21_V_per_m2": -3.09, "asymmetry": 0.0, "isotope": "55Mn", "quadrupole_coupling_size_MHz": 24.6, "highest_NQR_line_MHz": 7.39}, "Bi1": {"Vzz_1e21_V_per_m2": -10.1, "asymmetry": 0.58, "Vzz_axis": "at right angles to c", "isotope": "209Bi", "quadrupole_coupling_size_MHz": 103, "highest_NQR_line_MHz": 16.7}, "Bi2": {"Vzz_1e21_V_per_m2": -13.1, "asymmetry": 0.26, "Vzz_axis": "at right angles to c", "isotope": "209Bi", "quadrupole_coupling_size_MHz": 133, "highest_NQR_line_MHz": 22.1}}}, "structure": {"cell": {"a": 8.869, "c": 5.899}, "sites": [["Zr", "3f", 0.2468, 0, 0], ["Zr", "3g", 0.7153, 0, 0.5], ["Zr", "4h", "1/3", "2/3", 0.2531], ["Mn", "2e", 0, 0, 0.2892], ["Bi", "3f", 0.6062, 0, 0], ["Bi", "3g", 0.3715, 0, 0.5]], "relaxed_in": "r²SCAN", "starting_structure": "a guess, made by putting other elements into a known structure and scaling its cell"}, "ground_state": {"method": "r²SCAN", "program": "dft", "energy_above_hull_meV_per_atom": 49, "magnetic_order": "antiferromagnetic"}, "notes_on_the_results": {"notes": ["By Löwdin's projections, Bi1's p orbital along the axis of Vzz holds 1.25 electrons, and the two across it 1.21 each on average; Bi2's p orbital along the axis of Vzz holds 1.23 electrons, and the two across it 1.20 each on average. These counts move charge from anions to cations, so they compare only between sites with like neighbours, and to about 0.03 electron. In our tests an imbalance of under 0.2 electron followed the gradient poorly.", "At Zr1, Zr2, Zr3 and Mn, a coarser mesh of k-points may change the gradient by up to a quarter, or by 0.04 × 10²¹ V/m² where it is small.", "Where the asymmetry is near 1, Vzz's sign and axis say little.", "The remaining notes are on the crystal's structure and ground state.", "The crystal's relaxation began in space group P6_3/mcm with 18 atoms in the primitive cell, and didn't keep that symmetry.", "Against the structure on which the magnetic orders were first compared, the lowest one's relaxation shifts atoms by up to 0.23 Å."]}, "run_times": {"this_property": ["r²SCAN single point with electric field gradients, 2 runs (36 atoms, spin-polarised, 800 eV cutoff): 3.5 min (100 k-points) and 6.4 min (180 k-points) on 16 vCPUs (AMD EPYC).", "r²SCAN single point (36 atoms, 240 k-points, spin-polarised): 3.0 min on 16 vCPUs (AMD EPYC).", "Together these used 3.4 vCPU-hours."]}}